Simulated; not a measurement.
{"formula": "Ti3PtBe8", "space_group": "R3m", "property": "plasma frequency and Fermi velocity", "method": {"name": "r²SCAN", "program": "The DFT code and BoltzTraP2 26.3.1", "known_error": "In our tests on 28 metals, its plasma frequencies missed the measured ones by 13% in the median and were mostly too high, most of all in the magnets Fe and FeSn, at 1.7 and 2.6 times the measured."}, "notes": ["BoltzTraP2 interpolated the bands from 111 irreducible k-points. The sums over the Fermi surface are at 300 K, without spin–orbit coupling. The plasma frequency is Drude's, unscreened. All electrons are taken to have one mean free path λ, which isn't calculated. Correlations that make electrons heavier are left out.", "These are the figures of the magnetic order that is given, and can change much with that order.", "The remaining notes are on the crystal's structure and ground state.", "r²SCAN can give a metal moments that are too large, or that the real one lacks, and can choose the wrong order."], "caution": "The crystal's structure or ground state is in some doubt; see the notes after the results.", "values": {"plasma_frequency_eV": 1.53, "rms_fermi_velocity_1e5_m_per_s": 1.76, "resistivity_times_mean_free_path_1e-16_ohm_m2": 39.3, "lowest_plasma_frequency_eV": 1.03, "highest_plasma_frequency_eV": 1.72, "resistivity_times_mean_free_path_along_best_axis_1e-16_ohm_m2": 30.9, "resistivity_times_mean_free_path_along_worst_axis_1e-16_ohm_m2": 86.9}, "structure": {"cell": {"a": 4.46, "c": 22.101}, "sites": [["Ti", "3a", 0, 0, 0], ["Ti", "3a", 0, 0, 0.1252], ["Ti", "3a", 0, 0, 0.5013], ["Pt", "3a", 0, 0, 0.6245], ["Be", "3a", 0, 0, 0.3129], ["Be", "3a", 0, 0, 0.8141], ["Be", "9b", 0.1649, 0.8351, 0.3951], ["Be", "9b", 0.165, 0.835, 0.8975]], "relaxed_in": "r²SCAN", "starting_structure": "a calculated one from the Alexandria database"}, "ground_state": {"method": "r²SCAN", "program": "dft", "energy_above_hull_meV_per_atom": 0, "magnetic_order": "antiferromagnetic", "kind_of_order_is_decided_in_this_method": false}, "notes_on_the_results": {"notes": ["The plasma frequency is 1.72 eV in the ab plane and 1.03 along c, with a root mean square of 1.53. On their own k-mesh, these sums have 0.31 states per eV and atom at the Fermi level.", "The resistivity times λ is 30.9 × 10⁻¹⁶ Ω m² in the ab plane and 86.9 along c, with a harmonic mean of 39.3.", "The remaining notes are on the crystal's structure and ground state.", "The magnetic order is undecided, since the lowest states are too close to rank with confidence."]}, "run_times": {"this_property": ["r²SCAN single point with band energies, 3 runs (24 atoms, 432 k-points, spin-polarised): from 36 s (bands at 48 k-points) to 2.5 min (bands at 320 k-points) on 16 vCPUs (Intel Xeon), summing to 3.9 min.", "BoltzTraP2, band interpolation and Boltzmann transport, 2 runs (24 atoms, 14 bands): 4 s (111 irreducible k-points) and 5 s (48 irreducible k-points) on 4 vCPUs (AMD EPYC).", "Together these used 64 vCPU-minutes."]}}